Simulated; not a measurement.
{"formula": "RbPu2Cl7", "space_group": "Cmmm", "property": "relaxed structure and formation energy", "method": {"name": "r²SCAN+U (U = 1 eV on Pu)", "program": "dft", "known_error": "On 18 oxides and halides of Np and Pu in our tests, each left out of the fit of its elements' energies, it missed measured formation enthalpies by 0.04 eV per atom on average, but, partly against estimated enthalpies, it put some halides 0.05 to 0.27 too low."}, "notes": ["A learned potential took the relaxation's first steps, and DFT finished it. No distortion of lower symmetry was looked for, except any that an order of spins or orbitals brings, so the crystal may be unstable against one.", "The values with spin–orbit coupling rest on a further run, with no atom moved and the spins started along c. All the others leave it out.", "The hull is built from a list of measured and predicted phases of these elements, in the same method. Most of those were relaxed by a learned potential and then loosely by DFT, which in a few left the potential's cell as it was.", "The energies of the metals with a U, and of O₂, F₂ and Cl₂, each have a shift that is fitted to measured formation enthalpies.", "The density takes Pu's mass number as 244.", "A label such as Cl1 counts that element's sites, in the structure's order.", "The formation energy is relative to bcc Rb, Pu's fitted energy and Cl₂'s fitted energy.", "Our list of phases has no other structure of this formula, so none was compared.", "The moments on plutonium are the spins alone, without the orbital moment, which opposes the spin and is usually as large or larger. The real moments on plutonium, and their order, may be quite different, or they may vanish. With five 5f electrons plutonium's real moment is about 1 μB at most, and with six it is zero, so a larger spin here doesn't mean a larger real moment.", "Plutonium has no stable isotope, so this crystal is radioactive.", "Its gap is called direct or indirect in the zone of the magnetic cell, which is twice as large as the crystal's primitive cell and folds its bands.", "The formation energy isn't corrected for spin–orbit coupling.", "In our tests on NpO₂ and PuO₂, the gap in r²SCAN+U was 0.9 to 1.4 eV too narrow (against the measured gaps in McCleskey et al., J. Appl. Phys. 113, 013515, 2013).", "With spin–orbit coupling a gap in r²SCAN+U is usually too narrow, so it needn't be nearer the real one than the gap without.", "r²SCAN+U can choose the wrong magnetic order, or give one to a crystal that really has none."], "caution": "Some of these results are doubtful; see the notes after them.", "structure": {"cell": {"a": 8.707, "b": 14.015, "c": 5.429}, "sites": [["Rb", "2a", 0, 0, 0], ["Pu", "4j", 0, 0.3036, 0.5], ["Cl", "2c", 0.5, 0, 0.5], ["Cl", "4i", 0, 0.2903, 0], ["Cl", "8q", 0.1872, 0.1388, 0.5]], "relaxed_in": "r²SCAN+U (U = 1 eV on Pu)", "before_relaxation": {"source": "a calculated one from the Alexandria database", "space_group": "Cmmm", "cell": {"a": 8.674, "b": 14.067, "c": 5.408}, "sites": [["Rb", "2a", 0, 0, 0], ["Pu", "4j", 0, 0.3054, 0.5], ["Cl", "2c", 0.5, 0, 0.5], ["Cl", "4i", 0, 0.2961, 0], ["Cl", "8q", 0.1868, 0.1403, 0.5]]}}, "values": {"formation_energy_eV_per_atom": -2.405, "energy_above_hull_meV_per_atom": 36, "band_gap_eV": 1.88, "gap_is_direct": false, "least_direct_gap_eV": 1.93, "density_g_per_cm3": 4.12, "volume_Å3_per_atom": 33.12, "magnetic_order": "antiferromagnetic", "kind_of_order_is_decided_in_this_method": true, "net_moment_μB_per_formula_unit": 0.0, "band_gap_with_spin_orbit_eV": 1.63, "dimensions_of_bonding": 3, "is_polar": false, "nearest_neighbours_Å": {"Pu–Cl": 2.72, "Rb–Cl": 3.72}, "neighbours": {"Rb": "10 Cl (8 at 3.72 and 2 at 4.07 Å)", "Pu": "7 Cl at 2.72 to 2.84 Å [PuCl₇ pentagonal bipyramid]", "Cl1": "2 Pu at 2.75 Å (180° apart)", "Cl2": "2 Pu at 2.72 Å (172° apart) and 1 Rb at 4.07 Å", "Cl3": "2 Pu at 2.83 and 2.84 Å (109° apart) and 2 Rb at 3.72 Å"}, "lowest_mixture_of_other_formulas": [{"formula": "PuCl3", "space_group": "P6_3/m", "share_of_atoms": 0.6, "formation_energy_eV_per_atom": -2.461, "structure_is_from": "the Materials Project"}, {"formula": "Rb2PuCl5", "space_group": "Pnma", "share_of_atoms": 0.4, "formation_energy_eV_per_atom": -2.41, "structure_is_from": "the Materials Project"}], "energy_above_that_mixture_meV_per_atom": 36}, "notes_on_the_results": {"notes": ["Through its 7 Cl, Pu shares edges with 2 Pu, and corners with 3 Pu. That count leaves out Rb.", "Occupations of the f shells' natural orbitals, out of 1 for each spin, with U = 1 eV on Pu: Pu, majority 0.99 × 5, 0.06 × 2 and minority 0.04 × 2, 0.03, 0.02 × 2, 0.01 × 2. These 5f orbitals are found without spin–orbit coupling, which would mix them, so the real states are combinations of them.", "The electrons with a U may settle in several states, and this is the lowest that a search found in this cell."]}, "run_times": {"relaxation_and_ground_state": ["The learned potential PET-OMat, first guess at the structure, which DFT may not use (10 atoms): 7 s on 4 vCPUs (AMD EPYC).", "r²SCAN+U single point, 18 runs (spin-polarised): from 22 s (10 atoms, 24 k-points, light settings) to 52 s (20 atoms, 16 k-points, light settings) on 4 vCPUs (Intel Xeon), summing to 9.8 min.", "r²SCAN+U search for the lowest filling of the orbitals, 2 runs (spin-polarised, light settings): 20 s (20 atoms, 6 k-points) and 2.5 min (10 atoms, 12 k-points) on 4 vCPUs (Intel Xeon).", "r²SCAN+U relaxation, 4 runs (spin-polarised): from 35 s (10 atoms, 120 k-points, 2 steps) to 3.9 min (20 atoms, 90 k-points, 4 steps) on 16 vCPUs (Intel Xeon), summing to 7.0 min.", "r²SCAN+U single point with band energies, 4 runs (20 atoms, spin-polarised): from 38 s (12 k-points, bands at 11 k-points) to 2.2 min (90 k-points, bands at 44 k-points) on 16 vCPUs (Intel Xeon), summing to 6.5 min.", "r²SCAN+U+SOC single point with band energies, 2 runs (20 atoms, 12 k-points): 5.6 min (bands at 11 k-points) and 57 min (with a search for the band edges over many further k-points) on 16 vCPUs (Intel Xeon).", "Together these used 21 vCPU-hours."]}}